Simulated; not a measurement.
{"formula": "YFe4Ge2", "space_group": "P4_2/mnm", "property": "shifts of the vibrations at Γ with pressure", "method": {"name": "harmonic modes at Γ, from force constants by displacements in r²SCAN, in cells with 2% less and more volume, with the shape and atoms relaxed, in the same magnetic order", "program": "The DFT code, with our own scripts for the modes and their slopes", "known_error": "In our only test on a metal, Sb, the slope was nearly twice the measured one, while in 14 insulators without moments, half of 62 measured slopes, all under 10 cm⁻¹ per GPa, were met within 0.4."}, "notes": ["A Grüneisen parameter is −d ln ν/d ln V, and a slope is that times the frequency over the bulk modulus, both at zero pressure and 0 K.", "In our tests, two codes' Grüneisen parameters differed by up to 0.15 for lines above 170 cm⁻¹, and mostly by up to 0.4 for those from 90 to 150, and none under 90 was compared. For a line near 90 cm⁻¹ that pressure softens fast, they were −5.9 and −4.4.", "In our tests on 20 non-magnetic metals in r²SCAN, 1.5 times the k-points along each axis changed the highest line's Grüneisen parameter by 3% or less in 18, and by 10 and 14% in the other two.", "The k-points can move a metal's low modes far: in our tests a denser mesh raised one by half in one metal, and made a large imaginary one real in another.", "The remaining notes are on the crystal's structure and ground state.", "r²SCAN puts the magnetic metals Cr, Fe and Co too low in energy beside many of their compounds, so one that has been made can seem unstable, most of all where that element is among its competing phases.", "r²SCAN can give a metal moments that are too large, or that the real one lacks, and can choose the wrong order."], "caution": "Some of these results are doubtful; see the notes after them.", "structure": {"cell": {"a": 7.727, "c": 3.562}, "sites": [["Y", "2a", 0, 0, 0], ["Fe", "8i", 0.1515, 0.5774, 0], ["Ge", "4f", 0.2825, 0.2825, 0]], "relaxed_in": "r²SCAN", "starting_structure": "a calculated one from the Materials Cloud three-dimensional crystals database, as copied in the data set Massive Atomic Diversity"}, "values": {"highest_mode_slope_cm-1_per_GPa": 5.3, "highest_mode_gruneisen_parameter": 2.1, "least_gruneisen_parameter_of_modes_from_50_cm-1": 0.76, "modes": [{"frequency_cm-1": 84, "symmetry": "Eg", "allowed_in": "Raman", "gruneisen_parameter": 1.9, "slope_cm-1_per_GPa": 1.3, "kinetic_energy_and_motion": "Fe 64%, Ge 36%"}, {"frequency_cm-1": 93, "symmetry": "B1g", "allowed_in": "Raman", "gruneisen_parameter": 4.0, "slope_cm-1_per_GPa": 3.1, "kinetic_energy_and_motion": "Ge 53%, Fe 47%"}, {"frequency_cm-1": 105, "symmetry": "Eu", "allowed_in": "infrared", "gruneisen_parameter": 1.2, "slope_cm-1_per_GPa": 1.0, "kinetic_energy_and_motion": "Fe 39%, Ge 35%, Y 25%"}, {"frequency_cm-1": 119, "symmetry": "B1u", "allowed_in": "neither Raman nor infrared", "gruneisen_parameter": 1.3, "slope_cm-1_per_GPa": 1.3, "kinetic_energy_and_motion": "Y 72%, Ge 22%"}, {"frequency_cm-1": 127, "symmetry": "Eu", "allowed_in": "infrared", "gruneisen_parameter": 2.1, "slope_cm-1_per_GPa": 2.2, "kinetic_energy_and_motion": "Y 56%, Fe 43%"}, {"frequency_cm-1": 129, "symmetry": "A1g", "allowed_in": "Raman", "gruneisen_parameter": 1.5, "slope_cm-1_per_GPa": 1.6, "kinetic_energy_and_motion": "Ge 66%, Fe 34%"}, {"frequency_cm-1": 142, "symmetry": "B2g", "allowed_in": "Raman", "gruneisen_parameter": 1.6, "slope_cm-1_per_GPa": 1.9, "kinetic_energy_and_motion": "Ge 64%, Fe 36%"}, {"frequency_cm-1": 146, "symmetry": "A2u", "allowed_in": "infrared", "gruneisen_parameter": 1.8, "slope_cm-1_per_GPa": 2.2, "kinetic_energy_and_motion": "Y 79%, Fe 17%"}, {"frequency_cm-1": 153, "symmetry": "B1g", "allowed_in": "Raman", "gruneisen_parameter": 2.1, "slope_cm-1_per_GPa": 2.6, "kinetic_energy_and_motion": "Fe 100%"}, {"frequency_cm-1": 153, "symmetry": "Eu", "allowed_in": "infrared", "gruneisen_parameter": 2.0, "slope_cm-1_per_GPa": 2.6, "kinetic_energy_and_motion": "Y 51%, Fe 47%"}, {"frequency_cm-1": 159, "symmetry": "Eg", "allowed_in": "Raman", "gruneisen_parameter": 1.6, "slope_cm-1_per_GPa": 2.1, "kinetic_energy_and_motion": "Fe 99%"}, {"frequency_cm-1": 160, "symmetry": "B1u", "allowed_in": "neither Raman nor infrared", "gruneisen_parameter": 1.2, "slope_cm-1_per_GPa": 1.6, "kinetic_energy_and_motion": "Fe 41%, Ge 33%, Y 25%"}, {"frequency_cm-1": 170, "symmetry": "A1u", "allowed_in": "neither Raman nor infrared", "gruneisen_parameter": 2.02, "slope_cm-1_per_GPa": 2.9, "kinetic_energy_and_motion": "Fe 100%"}, {"frequency_cm-1": 183, "symmetry": "A2g", "allowed_in": "neither Raman nor infrared", "gruneisen_parameter": 0.76, "slope_cm-1_per_GPa": 1.2, "kinetic_energy_and_motion": "Fe 63%, Ge 37%"}, {"frequency_cm-1": 185, "symmetry": "Eu", "allowed_in": "infrared", "gruneisen_parameter": 1.39, "slope_cm-1_per_GPa": 2.1, "kinetic_energy_and_motion": "Fe 38%, Ge 32%, Y 30%"}, {"frequency_cm-1": 194, "symmetry": "B2g", "allowed_in": "Raman", "gruneisen_parameter": 1.95, "slope_cm-1_per_GPa": 3.1, "kinetic_energy_and_motion": "Fe 66%, Ge 34%"}, {"frequency_cm-1": 204, "symmetry": "A1g", "allowed_in": "Raman", "gruneisen_parameter": 1.1, "slope_cm-1_per_GPa": 1.9, "kinetic_energy_and_motion": "Fe 76%, Ge 24%"}, {"frequency_cm-1": 208, "symmetry": "Eu", "allowed_in": "infrared", "gruneisen_parameter": 2.16, "slope_cm-1_per_GPa": 3.8, "kinetic_energy_and_motion": "Ge 57%, Fe 27%, Y 16%"}, {"frequency_cm-1": 217, "symmetry": "B2u", "allowed_in": "neither Raman nor infrared", "gruneisen_parameter": 1.39, "slope_cm-1_per_GPa": 2.5, "kinetic_energy_and_motion": "Fe 100%"}, {"frequency_cm-1": 226, "symmetry": "A2g", "allowed_in": "neither Raman nor infrared", "gruneisen_parameter": 1.62, "slope_cm-1_per_GPa": 3.0, "kinetic_energy_and_motion": "Ge 54%, Fe 46%; stretches Fe–Ge"}, {"frequency_cm-1": 234, "symmetry": "Eu", "allowed_in": "infrared", "gruneisen_parameter": 1.92, "slope_cm-1_per_GPa": 3.8, "kinetic_energy_and_motion": "Fe 98%; stretches Fe–Ge"}, {"frequency_cm-1": 243, "symmetry": "A2g", "allowed_in": "neither Raman nor infrared", "gruneisen_parameter": 1.95, "slope_cm-1_per_GPa": 4.0, "kinetic_energy_and_motion": "Fe 90%"}, {"frequency_cm-1": 245, "symmetry": "B2g", "allowed_in": "Raman", "gruneisen_parameter": 2.48, "slope_cm-1_per_GPa": 5.1, "kinetic_energy_and_motion": "Fe 97%; stretches Fe–Ge"}, {"frequency_cm-1": 253, "symmetry": "Eg", "allowed_in": "Raman", "gruneisen_parameter": 2.15, "slope_cm-1_per_GPa": 4.5, "kinetic_energy_and_motion": "Ge 64%, Fe 36%; stretches Fe–Ge"}, {"frequency_cm-1": 254, "symmetry": "A2u", "allowed_in": "infrared", "gruneisen_parameter": 2.05, "slope_cm-1_per_GPa": 4.3, "kinetic_energy_and_motion": "Ge 65%, Fe 34%; stretches Fe–Ge"}, {"frequency_cm-1": 266, "symmetry": "A1g", "allowed_in": "Raman", "gruneisen_parameter": 1.86, "slope_cm-1_per_GPa": 4.1, "kinetic_energy_and_motion": "Fe 91%; stretches Fe–Ge"}, {"frequency_cm-1": 274, "symmetry": "B1u", "allowed_in": "neither Raman nor infrared", "gruneisen_parameter": 2.15, "slope_cm-1_per_GPa": 4.9, "kinetic_energy_and_motion": "Fe 53%, Ge 44%; stretches Fe–Ge"}, {"frequency_cm-1": 282, "symmetry": "Eu", "allowed_in": "infrared", "gruneisen_parameter": 1.78, "slope_cm-1_per_GPa": 4.2, "kinetic_energy_and_motion": "Fe 59%, Ge 41%; stretches Fe–Ge"}, {"frequency_cm-1": 302, "symmetry": "B1g", "allowed_in": "Raman", "gruneisen_parameter": 2.1, "slope_cm-1_per_GPa": 5.3, "kinetic_energy_and_motion": "Fe 53%, Ge 47%; stretches Fe–Ge"}], "bulk_modulus_GPa": 120, "percent_change_of_axes_for_1_percent_of_volume": {"a": 0.46, "c": 0.09}}, "ground_state": {"method": "r²SCAN", "program": "dft", "energy_above_hull_meV_per_atom": 69, "magnetic_order": "ferromagnetic"}, "notes_on_the_results": {"notes": ["If it's really a metal, free electrons largely hide the infrared lines.", "A separate calculation of its harmonic spectrum, by frozen waves, found no imaginary mode at its own wavevectors.", "The remaining notes are on the crystal's structure and ground state.", "Another structure of this formula, one from the Materials Project in space group Pnnm, lies 26 meV per atom below the crystal."]}, "run_times": {"this_property": ["r²SCAN relaxation in a fixed cell, 7 runs (14 atoms, 400 k-points, spin-polarised): from 25 s (1 step) to 47 s (4 steps) on 16 vCPUs (AMD EPYC), summing to 4.0 min.", "r²SCAN finite-difference Γ-point phonons with their ground state, 3 runs (14 atoms, 400 k-points, spin-polarised): 13 to 15 min each on 16 vCPUs (AMD EPYC), summing to 42 min.", "Together these used 12 vCPU-hours."]}}